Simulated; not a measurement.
{"material": "amorphous SiO₂/largely crystalline HfO₂ with an oxide layer of 50% La and 50% Sr", "family": "dipole layers between amorphous silica and largely crystalline hafnia", "design": {"dopant": "La", "codopant": "Sr", "share": 50}, "added_cations_1e14_per_cm2": {"La": 3.63, "Sr": 3.63}, "method": "Learned potentials made this structure. NEP89 quenched the two films, and PET-MAD relaxed them, and then, with every mass set to 25 u, melted the middle of the stack at 5000 K, held it at 3200 K for 4.5 ps, cooled it to 1400 K in 9 ps and then to 100 K, and relaxed it. r²SCAN at 500 eV (PAW, Γ point, dipole correction) then relaxed it for up to 12 steps, towards 0.12 eV/Å. Atoms tagged 0 stayed where the potentials put them, and those tagged 2 moved as one body. The undoped stacks' and crystalline oxides' values were calculated beforehand in the DFT code, with the same PAW files. A threshold shift is the vacuum step of a blank, which is the same stack with a layer of HfO₂, less this stack's.", "check_against_measurements": "This method missed its check: for six elements, differences between mean shifts were 0.32 V off, where 0.25 was allowed and predicting no change gives 0.44. That supports a large change's direction, and not its size. The other quantities are unchecked. Measured with Sr alone, in other stacks: the most negative of five caps of unknown dose (Kirsch et al., Applied Physics Letters, 2008), whose shifts were 0.25 to 0.6 V in size (Sivasubramani et al., VLSI Symposium 2007).", "limits": "There is no silicon channel, gate metal or fixed charge, and the layer was put at the interface by hand. The potentials have no explicit long-range electrostatics. PET-MAD's energies favour large dipoles more than r²SCAN's do, so it probably exaggerates differences between layers. The slab's free faces can set its gap. The melt's height is fixed by an assumed volume for each oxide, which the added thickness mostly repeats.", "note": "This is one small glass. Its step scatters from glass to glass by 0.6 to 1.2 V, depending on the layer, so only the mean of many is a prediction. A state's shares are as the DFT code divides it among the atoms, and another division would give other shares.", "zero_of_the_shifts": "The blank only adds HfO₂ to HfO₂, which should shift nothing, yet its vacuum step lies 0.26 ± 0.05 V from that of the stack with no layer, for an unknown cause. So the zero of these shifts is unsure by about that much, and those from the blank were mostly more negative than the measured ones.", "threshold_shift_of_all_cells_V": {"mean": -0.976, "standard_error": 0.083, "cells": 127, "mean_from_the_stack_with_no_layer": -0.716}, "r2SCAN": {"vacuum_step_hafnia_less_silica_eV": -1.585, "slab_gap_eV": 3.768, "highest_filled_state_shares": {"Si": 0.03, "O": 0.94, "Hf": 0.01, "Sr": 0.01, "La": 0.01}, "lowest_empty_state_shares": {"Si": 0.0, "O": 0.43, "Hf": 0.56, "Sr": 0.0, "La": 0.0}, "threshold_shift_V": 0.045, "largest_force_left_eV_per_angstrom": 0.089, "dopants": {"La": {"effective_coordination_number": 4.75, "oxygen_bond_angstrom": 2.385, "share_of_its_oxygens_on_Si": 0.18, "share_of_its_oxygens_on_Hf": 0.82}, "Sr": {"effective_coordination_number": 5.28, "oxygen_bond_angstrom": 2.508, "share_of_its_oxygens_on_Si": 0.47, "share_of_its_oxygens_on_Hf": 0.58}}, "Si_O_Si_bridges": 43, "oxygens_on_one_Si": 10, "O_O_bonds": 0}, "structure_from_the_learned_potentials": {"cell_angstrom": [10.5, 10.5, 30.0], "elements": "Si O Si O O O O Si Si Si O Si Si O O O O O Si O O O Si Si O O Si O O Si Si O Si O O O O O Si O O Si O O O O O Si Si O O O O Si Si O O O O O O Si Si O O O O Si O Si O O O Hf Hf O Hf Hf O Hf Hf O O O O O O O O O Hf Hf Hf O O O O O O O Hf Hf Hf Hf O O O O Hf O O O Hf O O Hf O O O O O Hf O O O O O Hf O O O O Hf O Hf Hf Hf Hf O O O O O Hf O O O Sr O O Sr O O La La O O La Sr Sr O La", "tags": "111110010000110110011101010101100001001110000101001011000001110010111011222111211211211111222111121211121212111112122212112122121112111112111221111111111111111111", "positions_angstrom": [[6.328, 7.032, 9.766], [1.697, 2.148, 14.263], [0.672, 3.98, 10.663], [3.128, 1.309, 12.192], [7.237, 0.507, 10.013], [4.228, 0.771, 6.234], [3.615, 0.023, 8.589], [0.01, 6.88, 10.361], [8.544, 1.323, 6.35], [1.654, 8.799, 6.855], [7.317, 7.693, 6.332], [6.32, 3.353, 6.386], [8.017, 6.301, 11.987], [7.112, 3.243, 10.374], [10.498, 6.438, 8.776], [6.542, 6.287, 11.24], [8.975, 6.939, 10.843], [3.289, 8.769, 6.685], [4.272, 9.977, 7.204], [6.655, 8.556, 10.167], [0.68, 0.271, 12.498], [7.892, 7.532, 16.381], [1.027, 1.058, 6.066], [5.813, 3.068, 9.415], [3.034, 5.487, 8.251], [4.744, 2.049, 10.115], [7.544, 6.204, 6.974], [0.615, 8.36, 10.928], [8.376, 9.32, 8.215], [4.632, 1.366, 11.593], [8.382, 3.331, 11.364], [3.107, 3.1, 7.36], [0.102, 6.146, 7.196], [7.594, 2.522, 5.802], [7.888, 10.376, 5.934], [8.628, 2.27, 12.515], [9.104, 5.886, 6.667], [1.35, 9.315, 8.396], [1.648, 1.67, 12.703], [9.689, 10.453, 10.217], [0.66, 5.57, 11.099], [2.081, 4.222, 7.896], [1.308, 1.248, 7.671], [0.946, 4.78, 6.888], [2.177, 1.953, 5.287], [9.648, 3.533, 10.361], [8.712, 1.345, 7.995], [6.711, 9.89, 11.074], [7.343, 9.203, 6.935], [6.665, 4.953, 6.394], [5.471, 2.245, 12.613], [1.139, 9.95, 5.807], [5.173, 10.306, 11.529], [3.961, 5.611, 9.591], [8.544, 0.18, 9.119], [5.803, 9.532, 7.326], [6.145, 2.661, 7.865], [0.892, 7.412, 6.546], [7.179, 6.339, 8.553], [8.352, 4.74, 12.284], [1.478, 3.673, 9.306], [0.509, 10.015, 11.017], [2.012, 0.276, 8.783], [4.918, 3.121, 5.549], [3.364, 5.459, 11.037], [10.025, 1.533, 5.706], [1.673, 0.423, 10.312], [8.792, 6.653, 17.399], [5.149, 4.515, 9.355], [3.613, 2.255, 6.06], [4.763, 7.032, 9.406], [7.514, 9.717, 12.442], [2.018, 9.623, 22.864], [9.024, 7.952, 23.994], [0.284, 5.515, 22.386], [2.735, 4.254, 17.646], [9.048, 2.713, 21.81], [8.649, 1.459, 16.953], [9.033, 4.526, 22.891], [3.837, 3.138, 18.89], [5.442, 7.484, 20.081], [7.274, 6.707, 24.122], [9.164, 3.458, 19.855], [7.276, 1.111, 21.548], [5.522, 1.56, 23.568], [2.1, 7.162, 18.13], [9.504, 0.508, 15.39], [5.497, 4.154, 18.473], [7.874, 2.769, 15.734], [5.276, 1.686, 19.919], [3.765, 0.224, 23.401], [7.266, 0.224, 23.412], [5.521, 7.96, 23.987], [7.63, 10.292, 17.524], [3.822, 3.567, 21.174], [1.982, 10.1, 18.686], [4.278, 3.756, 15.249], [3.776, 9.146, 24.704], [0.483, 8.862, 20.466], [9.024, 1.556, 23.584], [0.449, 0.392, 19.673], [2.369, 3.761, 15.68], [3.747, 0.154, 19.443], [3.784, 5.518, 22.384], [3.768, 6.171, 20.438], [2.023, 1.56, 23.566], [7.06, 5.94, 20.402], [2.013, 7.053, 22.187], [6.226, 8.782, 16.911], [3.585, 0.92, 21.531], [10.361, 1.4, 18.069], [5.843, 7.174, 18.17], [2.058, 2.633, 21.84], [5.534, 4.532, 22.881], [7.479, 2.15, 18.579], [0.263, 0.222, 23.411], [5.515, 7.052, 22.182], [3.774, 6.705, 24.125], [5.362, 9.888, 18.513], [0.27, 9.142, 24.712], [3.766, 8.736, 20.251], [6.992, 0.379, 19.443], [7.264, 9.145, 24.713], [2.089, 5.597, 15.07], [2.033, 4.53, 22.883], [0.274, 6.701, 24.131], [7.18, 3.585, 21.339], [7.289, 5.516, 22.384], [0.337, 3.577, 21.595], [5.75, 5.938, 14.136], [0.486, 3.362, 16.39], [5.523, 9.625, 22.852], [7.352, 4.159, 19.234], [1.95, 2.26, 19.787], [1.483, 7.06, 16.298], [8.984, 8.358, 20.467], [5.515, 2.546, 21.82], [2.02, 7.955, 23.993], [0.882, 8.702, 15.489], [0.618, 5.954, 20.388], [0.249, 1.135, 21.572], [9.027, 7.049, 22.186], [9.018, 9.619, 22.867], [2.036, 7.488, 20.094], [3.644, 1.531, 17.82], [10.21, 6.266, 16.68], [8.991, 10.327, 19.86], [4.555, 4.436, 12.789], [9.091, 7.457, 18.757], [8.135, 5.194, 17.708], [7.044, 1.263, 13.986], [6.989, 8.855, 20.399], [6.77, 9.499, 15.041], [0.452, 4.091, 18.611], [5.508, 5.446, 16.284], [8.088, 7.155, 13.328], [4.791, 7.906, 15.806], [9.089, 8.96, 14.524], [9.61, 3.639, 14.368], [1.403, 0.485, 16.295], [1.154, 3.041, 11.923], [5.654, 8.033, 13.616]]}, "structure_after_r2SCAN": {"cell_angstrom": [10.5, 10.5, 30.0], "elements": "Si O Si O O O O Si Si Si O Si Si O O O O O Si O O O Si Si O O Si O O Si Si O Si O O O O O Si O O Si O O O O O Si Si O O O O Si Si O O O O O O Si Si O O O O Si O Si O O O Hf Hf O Hf Hf O Hf Hf O O O O O O O O O Hf Hf Hf O O O O O O O Hf Hf Hf Hf O O O O Hf O O O Hf O O Hf O O O O O Hf O O O O O Hf O O O O Hf O Hf Hf Hf Hf O O O O O Hf O O O Sr O O Sr O O La La O O La Sr Sr O La", "tags": "111110010000110110011101010101100001001110000101001011000001110010111011222111211211211111222111121211121212111112122212112122121112111112111221111111111111111111", "positions_angstrom": [[6.281, 7.078, 9.68], [1.412, 1.9, 14.241], [0.608, 3.855, 10.646], [3.086, 1.218, 12.258], [7.276, 0.495, 10.069], [4.228, 0.771, 6.234], [3.615, 0.023, 8.589], [-0.007, 6.818, 10.37], [8.544, 1.323, 6.35], [1.654, 8.799, 6.855], [7.317, 7.693, 6.332], [6.32, 3.353, 6.386], [7.923, 6.235, 11.88], [7.087, 3.156, 10.294], [10.498, 6.438, 8.776], [6.471, 6.342, 11.138], [8.969, 6.988, 10.896], [3.289, 8.769, 6.685], [4.272, 9.977, 7.204], [6.552, 8.607, 10.052], [0.625, 0.149, 12.448], [6.953, 7.224, 16.257], [1.027, 1.058, 6.066], [5.745, 3.044, 9.413], [3.034, 5.487, 8.251], [4.658, 1.991, 10.056], [7.544, 6.204, 6.974], [0.664, 8.273, 10.893], [8.376, 9.32, 8.215], [4.562, 1.374, 11.565], [8.31, 3.205, 11.34], [3.107, 3.1, 7.36], [0.102, 6.146, 7.196], [7.594, 2.522, 5.802], [7.888, 10.376, 5.934], [8.396, 2.276, 12.615], [9.104, 5.886, 6.667], [1.35, 9.315, 8.396], [1.543, 1.533, 12.67], [9.712, 10.382, 10.167], [0.557, 5.445, 11.073], [2.081, 4.222, 7.896], [1.308, 1.248, 7.671], [0.946, 4.78, 6.888], [2.177, 1.953, 5.287], [9.644, 3.237, 10.389], [8.712, 1.345, 7.995], [6.706, 9.84, 11.068], [7.343, 9.203, 6.935], [6.665, 4.953, 6.394], [5.327, 2.377, 12.521], [1.139, 9.95, 5.807], [5.219, 10.36, 11.587], [3.943, 5.678, 9.588], [8.544, 0.18, 9.119], [5.803, 9.532, 7.326], [6.145, 2.661, 7.865], [0.892, 7.412, 6.546], [7.179, 6.339, 8.553], [8.324, 4.694, 12.056], [1.465, 3.654, 9.296], [0.509, 9.917, 10.972], [2.012, 0.276, 8.783], [4.918, 3.121, 5.549], [3.357, 5.758, 11.051], [10.025, 1.533, 5.706], [1.674, 0.381, 10.316], [7.972, 6.411, 17.21], [5.046, 4.479, 9.464], [3.613, 2.255, 6.06], [4.749, 7.053, 9.236], [7.514, 9.502, 12.395], [1.188, 9.274, 22.671], [8.194, 7.603, 23.802], [-0.545, 5.166, 22.193], [1.93, 3.924, 17.526], [8.219, 2.369, 21.619], [7.864, 1.203, 16.842], [8.204, 4.177, 22.699], [3.066, 2.801, 18.706], [4.603, 7.164, 19.892], [6.445, 6.358, 23.93], [8.356, 3.17, 19.69], [6.452, 0.773, 21.36], [4.693, 1.21, 23.376], [1.179, 6.775, 17.971], [8.786, 0.264, 15.339], [4.724, 3.819, 18.289], [7.088, 2.551, 15.682], [4.44, 1.341, 19.738], [2.936, -0.125, 23.209], [6.437, -0.126, 23.22], [4.692, 7.611, 23.795], [6.806, 10.009, 17.313], [3.002, 3.231, 20.992], [1.142, 9.758, 18.484], [3.5, 3.706, 15.16], [2.947, 8.797, 24.512], [-0.35, 8.535, 20.311], [8.195, 1.207, 23.392], [-0.376, 0.068, 19.482], [1.58, 3.563, 15.531], [2.9, -0.17, 19.25], [2.955, 5.169, 22.192], [2.938, 5.839, 20.248], [1.194, 1.211, 23.374], [6.245, 5.621, 20.208], [1.184, 6.704, 21.995], [5.355, 8.539, 16.648], [2.764, 0.565, 21.35], [9.585, 1.197, 17.939], [4.956, 6.93, 17.978], [1.237, 2.284, 21.663], [4.705, 4.183, 22.689], [6.674, 1.833, 18.472], [-0.566, -0.127, 23.219], [4.685, 6.703, 21.989], [2.945, 6.356, 23.932], [4.51, 9.605, 18.284], [-0.56, 8.793, 24.52], [2.928, 8.406, 20.043], [6.155, 0.045, 19.24], [6.434, 8.796, 24.52], [1.214, 5.37, 14.86], [1.204, 4.181, 22.69], [-0.555, 6.352, 23.938], [6.353, 3.249, 21.136], [6.46, 5.167, 22.191], [-0.485, 3.221, 21.414], [5.311, 5.586, 13.957], [-0.33, 3.225, 16.19], [4.694, 9.276, 22.66], [6.571, 3.863, 19.053], [1.175, 1.876, 19.621], [0.709, 6.833, 16.096], [8.153, 8.045, 20.295], [4.696, 2.198, 21.634], [1.191, 7.606, 23.8], [0.279, 8.532, 15.335], [-0.218, 5.616, 20.213], [-0.58, 0.787, 21.38], [8.198, 6.7, 21.994], [8.188, 9.27, 22.674], [1.194, 7.165, 19.918], [2.822, 1.212, 17.62], [9.309, 6.211, 16.281], [8.172, 9.994, 19.63], [3.795, 4.171, 12.759], [8.31, 7.181, 18.564], [7.418, 4.906, 17.516], [6.738, 1.033, 13.805], [6.153, 8.54, 20.219], [6.006, 9.212, 14.802], [-0.312, 3.762, 18.476], [4.831, 5.208, 16.157], [7.812, 6.792, 13.364], [4.022, 7.556, 15.497], [8.436, 8.664, 14.581], [8.512, 4.095, 14.558], [0.693, 0.304, 16.119], [1.255, 2.972, 11.88], [5.091, 7.618, 13.345]]}, "run_times": ["melt and quench of 2 cells with the learned potential PET-MAD, 64 runs (162 atoms): 2,197 to 5,242 s each on 4 vCPUs (AMD EPYC, Intel Xeon).", "r²SCAN relaxation, 128 runs (162 atoms): 117 to 1,333 s each on 16 vCPUs (AMD EPYC, Intel Xeon).", "HSE06 single point, 4 runs (162 atoms): 443 to 691 s each on 16 vCPUs (AMD EPYC)."]}